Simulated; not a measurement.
{"step": "MoF6* + Si* → MoF5* + SiF*", "covered_by": "Si*, 12 in the cell, or 10.7 a nm²", "face": "Mo(110)", "about": "Part of a network of reactions for the thermal atomic layer deposition of Mo on itself. The slab was cut from the crystal at rev-vdW-DF2's lattice (a = 3.149 Å), and is 6.7 Å thick, with its lowest 50% of atoms held. In rev-vdW-DF2's tests of this slab with Cl, CO and an adatom, a finer k-mesh than the energies' moved an energy of adsorption by up to 0.03 eV (1.5%), a wider cell (where the site was the same) by 0.02 eV (0.8%), and more held layers by 0.02 eV (0.9%), where the percentages are of those energies' mean size. ", "method": "Plane-wave PAW DFT in our DFT code. rev-vdW-DF2 made the structures and vibrations, from starts that learned potentials proposed, and r²SCAN+rVV10, optB88-vdW and RPBE are single points on those structures. optB88-vdW is close kin to rev-vdW-DF2, so their agreement shows little. RPBE has no dispersion, so it binds large fragments too weakly, to the slab and to each other. A star marks what is adsorbed. Energies are electronic, with no zero-point energy unless they say so. PET-MAD ran with D3 dispersion. The slab is Mo64, with its lowest 32 atoms held, in a cell of 1.12 nm² by 27.5 Å, with a dipole correction. Its k-mesh is 2×2 shifted for structures and 3×3 for energies, which are extrapolated from a Gaussian smearing of 0.2 eV. Each energy had a search for lower electronic states. rev-vdW-DF2's also tested for a magnet, and the other methods have spin only where it found one. In a bond or a structure the slab's atoms are marked (s) and the layer's (l), and z is from the slab's highest atom under the layer alone. Atoms count as bonded within 1.22 times the sum of their covalent radii plus 0.1 Å, and hollows of different stacking aren't told apart. Wavenumbers are with the slab held still, so by the reduced mass the stretch of a bond to one of its atoms is too low, by up to about half where that atom is much the lighter. The layer is held still too, so the stretch of a heavy atom's bond to one of its light atoms can be several times too low. The layer serves as the surface. Its atoms stay near their places in the lowest arrangement found in which all touch the slab, and none of the slab's moves by over about 1.8 Å. Each energy is taken against that layer alone. Whatever the equation names is added to the whole layer. Whether such a layer would form, or last at a process's temperature, isn't tested here. Each reactant and product is at its lowest found, in a cell of its own with the whole layer. But MoF6* was sought by landing the free molecule, so a lower form may lie behind a barrier. A path may pass through such a form, and the values still count from the given one.", "the_layer_alone_in_rev-vdW-DF2": {"copies_by_their_bonds": {"Si to 4 Mo": 8, "Si to 3 Mo": 4}, "contacts_of_bonding_length_between_copies": {"Si–Si": 12}}, "search": "The learned potential PET-MAD began 36 scans and 80 guesses with the bonds half made, and refined the lowest. DFT tried 2 of its lowest paths, and a lower one may exist. Moves between sites are taken to be faster than the step.", "known_errors": ["Against 15 barriers of small molecules on Ru, Rh, Ir and NiAl, derived from measurements (three are those of functionals that match molecular beams, one of them RPBE), the mean absolute error was 0.41 eV (46% of the mean size) in rev-vdW-DF2, 0.50 (55%) in r²SCAN+rVV10, 0.35 (39%) in optB88-vdW and 0.16 (18%) in RPBE. On average rev-vdW-DF2 put the 7 from the gas 0.56 eV (77%) too low, the 5 splittings on the surface 0.29 eV (31%) too low and the 3 recombinations 0.28 eV (22%) too high. In rev-vdW-DF2, 29 differences between them of over 0.2 eV (0.87 on average) were 58% off, and 86% had the right sign. So rev-vdW-DF2 missed our pass mark (0.2 eV and 25%, with differences under 50% off and 85% right in sign). RPBE met it. Trends between faces are barely tested. No measured case had a halogen, a precursor or a large ligand, or was on Mo or a silicide.", "In all 26 whole reactions that were checked against tabulated enthalpies (of metal halides, carbonyls and RuO₄), all four methods put the way from the gaseous precursor to the film too far uphill, by a mean 1.6 to 1.9 eV a molecule (47% to 57% of the mean size). Their spread doesn't show this error, and how it's shared among the steps is unknown.", "That check is of clean faces. Among spectators only two values were checked, water's binding among O on Ru and CO's barrier to burning among O on Rh (with 0.44 of a layer, against the measured 0.5), and the mean absolute error was 0.18 eV (20% of the mean size) in rev-vdW-DF2, 0.33 (37%) in r²SCAN+rVV10, 0.18 (21%) in optB88-vdW and 0.27 (30%) in RPBE. These are too few for a pass.", "A lower arrangement may exist. A fragment that is no step's reactant has seldom had such a start.", "Of 161 random states and tops on covered faces, a search twice as long from another seed found one lower by over 0.1 eV for 29 (18%), by 1.12 eV at most, and only a higher one for 25. It found one for 1 of the 2 that had none.", "In 14 random cases with no spin in the narrower cells, VASP's r²SCAN+rVV10 gave the saddles' heights over their two ends within 0.008 eV of this program's on average (1.0% of their mean size), and 0.04 eV at worst."], "outcome": "On the lowest proposed path DFT couldn't converge this step's saddle, so the barrier is only an estimate, which may be too high or too low. The top is no stationary point: DFT relaxed it with its reacting coordinates held where PET-MAD's path was highest, and with springs on any other bond within the adsorbate that was about to part. ", "in_rev-vdW-DF2": {"apart": {"MoF6*": "F to 1 Si (×2)", "Si*": "Si to 3 Mo and 2 Si", "MoF5*": "Mo to 1 Si; F to 1 Si (×2)"}, "at_the_top": {"bonds_to_the_slab_Å": {"F2–Si(l)": [1.71], "F3–Si(l)": [1.69], "Si8–Si(l)": [2.44, 2.46], "Si8–Mo(s)": [2.62, 2.62, 2.69]}, "own_bonds_Å": {"Mo1–F2": 2.21, "Mo1–F3": 2.26, "Mo1–F4": 1.86, "Mo1–F5": 1.87, "Mo1–F7": 1.85, "F6–Si8": 1.65}, "bader_charge_e": -1.5, "bader_charges_e": {"Mo1": 2.23, "F2": -0.86, "F3": -0.87, "F4": -0.58, "F5": -0.58, "F6": -0.89, "F7": -0.57, "Si8": 0.63}, "work_function_eV": {"the_layer_alone": 5.19, "with_it": 5.68}, "moment_of_the_cell_μB": 2.34, "wavenumbers_cm-1": "33i 47 67 71 91 97 113 122 143 150 162 179 185 189 207 213 231 255 445 485 625 654 660 729", "structure_Å": "Mo1 0.00 0.00 5.11; F2 1.57 0.48 3.63; F3 -1.35 0.64 3.42; F4 -1.52 -0.49 6.08; F5 -0.03 1.85 5.37; F6 -0.04 -2.19 3.58; F7 1.35 -0.99 5.91; Si8 0.44 -2.58 2.05; Si(l) 1.53 0.72 1.93; Si(l) -1.47 0.58 1.74; Mo(s) -1.04 -3.39 0.05; Mo(s) 1.68 -3.42 -0.18; Mo(s) 0.74 -0.83 0.13; Si(l) 2.87 -2.23 1.92; Si(l) 0.85 -4.98 1.90"}}, "notes": ["The equation's Si* is a further atom on the whole layer, which is often bound more weakly than the layer's own, and its coverage isn't the layer's. Handing the same piece to the layer's own atoms is another step, the plain splitting.", "MoF6* is taken as it lands from the gas, with no full bond from its Mo to the slab. A form with one may be much lower, and may be the one in which it lands on another face.", "The clean face's top is no saddle.", "Past the top further bonds part, to give MoF4* + SiF* + F*, so the path doesn't end at the equation's products."], "doubts": ["Some of these results are doubtful; see the notes after them."], "notes_on_the_results": {"doubts": ["MoF6* moves an atom of the slab or the layer by 1.03 Å, so it doesn't simply lie on the face as that was cut.", "In rev-vdW-DF2 1 of 5 starts of Si* didn't stay as they were. The lowest of those moved an atom of the surface by 1.9 Å, 0.33 eV above the given state.", "In rev-vdW-DF2 4 of 5 starts of MoF5* on the clean face didn't stay as they were. The lowest of those became MoF4* + F*, 0.76 eV below the given state, which may be short-lived.", "On PET-MAD 55 of 64 starts of MoF5* on the clean face broke up, so it may split as it lands. Its state is only the lowest that stayed whole.", "The top moves an atom of the slab or the layer by 0.78 Å, so it doesn't simply lie on the face as that was cut."]}, "run_times": ["a search for a fragment's layers with the learned potential PET-MAD (89 atoms): 1,412 s on 16 vCPUs (AMD EPYC).", "anneals by molecular dynamics, and relaxations with a learned potential, and not DFT (76 atoms): 113 s on one shared H100.", "relaxations with a learned potential, and not DFT (76 atoms): 1 s on one shared H100.", "rev-vdW-DF2 relaxation of a slab in our DFT code, 5 runs (76 atoms): 47 to 85 s each on 16 vCPUs (AMD EPYC, Intel Xeon).", "rev-vdW-DF2 single point on a slab in our DFT code, with a search for lower electronic states, 4 runs (76 to 84 atoms): 39 to 398 s each on 16 vCPUs (AMD EPYC).", "a search for a fragment's poses with the learned potential PET-MAD (83 atoms): 603 s on 16 vCPUs (AMD EPYC).", "a search for a step's saddles with the learned potential PET-MAD (84 atoms): 3,122 s on 16 vCPUs (AMD EPYC).", "rev-vdW-DF2 search for a saddle and its ends in our DFT code, with the learned potential PET-MAD choosing the steps (84 atoms): 19,042 s on 16 vCPUs (AMD EPYC).", "r²SCAN+rVV10 single point on a slab in our DFT code, with a search for lower electronic states, 2 runs (76 to 84 atoms): 149 to 789 s each on 16 vCPUs (AMD EPYC, Intel Xeon).", "optB88-vdW single point on a slab in our DFT code, with a search for lower electronic states, 2 runs (76 to 84 atoms): 47 to 540 s each on 16 vCPUs (AMD EPYC).", "RPBE single point on a slab in our DFT code, with a search for lower electronic states, 2 runs (76 to 84 atoms): 33 to 614 s each on 16 vCPUs (AMD EPYC, Intel Xeon).", "rev-vdW-DF2 force constants of an adsorbate by finite differences in our DFT code, 2 runs (84 atoms): 598 to 848 s each on 16 vCPUs (AMD EPYC)."]}